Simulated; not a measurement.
{"formula": "Zr3Co8Au", "space_group": "P3m1", "property": "orbital make-up of the electronic states", "method": {"name": "r²SCAN, with Löwdin's projections of the states", "program": "our DFT code", "known_error": "In our tests on 61 crystals, our DFT code and VASP agreed within 0.05 eV on a centre and 1 point on a share nine times in ten, but another choice of orbitals often changes a share by 10 to 60% of itself, and typically moves a centre by 0.1 eV, or by 0.3 for an early metal's d and 0.7 for a metal's p."}, "notes": ["Our DFT code projects the states on free atoms' orbitals, made orthogonal by Löwdin's method, and our own script averages over energy, so counts and shares are approximate.", "A shell's centre is the mean energy of the middle 80% of its filled states, over all its element's atoms, and its marks are the means around their 10% and 90% points. Its count includes its share of the bonds, so a formally empty shell has one too.", "Energies are from the Fermi level, and states are counted down to −12 eV, or −17 for Zr 4d. A shell may have gaps between its marks, so its centre is a mean and needn't be a level. Weight in a distant band can pull a mark far out, and the centre too.", "Densities of states are of both spins, and are converged to about 5%, except beside narrow peaks and in dips. Those at the Fermi level are averaged over about 0.1 eV, so beside a steep edge they take in its tail.", "The rest of the states lies in shells that aren't named, such as most elements' outer s, or in no orbital, as between the atoms. Most metals' empty p shells aren't projected on, so their neighbours' counts and shares take in part of that weight.", "These states are calculated without spin–orbit coupling, which would split Au 5d.", "The remaining notes are on the crystal's structure and ground state.", "r²SCAN puts the magnetic metals Cr, Fe and Co too low in energy beside many of their compounds, so one that has been made can seem unstable, most of all where that element is among its competing phases.", "r²SCAN can give a metal moments that are too large, or that the real one lacks, and can choose the wrong order."], "caution": "The crystal's structure or ground state is in some doubt; see the notes after the results.", "values": {"filled_shells": {"Zr 4d": {"electrons_per_atom": 3.2, "centre_eV": -2.65, "lower_mark_eV": -5.3, "upper_mark_eV": -0.5}, "Co 3d": {"electrons_per_atom": 7.8, "centre_eV": -2.61, "lower_mark_eV": -4.4, "upper_mark_eV": -0.9}, "Au 5d": {"electrons_per_atom": 9.6, "centre_eV": -5.36, "lower_mark_eV": -6.2, "upper_mark_eV": -2.9}}, "states_at_the_fermi_level_per_eV_per_atom": 1.02, "mean_states_per_eV_per_atom_in_ranges_from_the_fermi_level": {"−1.5 to 0 eV": 0.9, "−0.3 to 0 eV": 0.91, "0 to 0.3 eV": 1.04, "0 to 1.5 eV": 1.07}, "shares_at_the_fermi_level_percent": {"Co 3d": 70, "Zr 4d": 18, "Au 5d": 1, "the rest": 11}, "states_at_the_fermi_level_per_eV_per_atom_of_its_element": {"Zr 4d": 0.74, "Co 3d": 1.07, "Au 5d": 0.11}}, "structure": {"cell": {"a": 4.862, "c": 8.037}, "sites": [["Zr", "1a", 0, 0, 0], ["Zr", "1a", 0, 0, 0.3851], ["Zr", "1b", "1/3", "2/3", 0.535], ["Co", "1c", "2/3", "1/3", 0.4478], ["Co", "1c", "2/3", "1/3", 0.9555], ["Co", "3d", 0.4979, 0.5021, 0.2018], ["Co", "3d", 0.8303, 0.1697, 0.6991], ["Au", "1b", "1/3", "2/3", 0.8949]], "relaxed_in": "r²SCAN", "starting_structure": "a calculated one from the Alexandria database"}, "ground_state": {"method": "r²SCAN", "program": "our DFT code", "energy_above_hull_meV_per_atom": 52, "magnetic_order": "ferromagnetic", "kind_of_order_is_decided_in_this_method": false}, "notes_on_the_results": {"notes": ["Within 1.5 eV of the Fermi level the density of states, per eV and atom and averaged over about 0.1 eV, is highest (1.31) at +1.00 eV. Within 1.5 eV of the Fermi level it is lowest (0.69) at −0.80 eV.", "The remaining notes are on the crystal's structure and ground state.", "The magnetic order is undecided, since the lowest states are too close to rank with confidence."]}, "run_times": {"this_property": ["Our DFT code, r²SCAN single point with density of states (12 atoms, 405 k-points, 2,048-point k-mesh for the density of states, spin-polarised): 2.3 min on 16 vCPUs (AMD EPYC)."]}}